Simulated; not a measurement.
{"formula": "Sr4AsCl5", "space_group": "C2/m", "property": "band gap", "method": {"name": "HSE06, without phonons or spin–orbit coupling, but for the values that name the coupling", "program": "dft", "known_error": "In our tests on 150 semiconductors to which it gave 1 to 4 eV, HSE06 missed the measured gap by 0.3 eV on average, and was up to about 1 eV too narrow in ionic ones."}, "notes": ["Coordinates of k are in the reciprocal axes of the conventional cell."], "structure": {"cell": {"a": 18.401, "b": 4.454, "c": 7.586, "beta": 96.84}, "sites": [["Sr", "4i", 0.1473, 0, 0.8501], ["Sr", "4i", 0.4476, 0, 0.7351], ["As", "2a", 0, 0, 0], ["Cl", "2c", 0, 0, 0.5], ["Cl", "4i", 0.31, 0, 0.8923], ["Cl", "4i", 0.3505, 0, 0.3909]], "relaxed_in": "r²SCAN+rVV10", "starting_structure": "a calculated one from the Alexandria database"}, "values": {"band_gap_eV": 2.89, "gap_type": "indirect, but nearly direct", "valence_top_at": "Γ", "conduction_bottom_at": "zone-boundary point k = (1, 0, 0)", "least_direct_gap_eV": 2.91, "least_direct_gap_at": "zone-boundary point k = (1, 0, 0)", "band_gap_with_spin_orbit_eV": 2.88}, "ground_state": {"method": "r²SCAN+rVV10", "program": "dft", "energy_above_hull_meV_per_atom": 48, "band_gap_eV": 2.39, "magnetic_order": "none"}, "notes_on_the_results": {"notes": ["The gap with spin–orbit coupling is HSE06's, less the 0.01 eV that the coupling takes from the gap in r²SCAN on this structure."]}, "run_times": {"this_property": ["HSE06 single point with band energies (10 atoms, 36 k-points, bands at 6 k-points): 21 s on 16 vCPUs (Intel Xeon).", "r²SCAN single point, 2 runs (10 atoms): 10 s (36 k-points) and 24 s (144 k-points) on 4 vCPUs (Intel Xeon).", "r²SCAN single point with band energies (10 atoms, 36 k-points, bands at 85 k-points): 13 s on 16 vCPUs (Intel Xeon).", "r²SCAN single point with band energies (10 atoms, 36 k-points, bands at 10 k-points): 7 s on 4 vCPUs (Intel Xeon).", "r²SCAN+SOC single point with band energies (10 atoms, 36 k-points, with a search for the band edges over many further k-points): 14 s on 16 vCPUs (Intel Xeon).", "Together these used 16 vCPU-minutes.", "Of these, the runs added for a study of the band edges with spin–orbit coupling (methods run: r²SCAN, r²SCAN+SOC) used 9.9 vCPU-minutes.", "A calculation may also rest on runs that weren't added for it."]}}